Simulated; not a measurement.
{"material": "amorphous SiO₂/largely crystalline HfO₂ with an oxide layer of P, at 3.6×10¹⁴ cations/cm²", "family": "thinner and thicker dipole layers between amorphous silica and largely crystalline hafnia", "design": {"dopant": "P", "codopant": null, "share": 50, "cations": 4}, "added_cations_1e14_per_cm2": {"P": 3.63}, "method": "Learned potentials made this structure. NEP89 quenched the two films, and PET-MAD relaxed them, and then, with every mass set to 25 u, melted the middle of the stack at 5000 K, held it at 3200 K for 4.5 ps, cooled it to 1400 K in 9 ps and then to 100 K, and relaxed it. r²SCAN at 500 eV (PAW, Γ point, dipole correction) then relaxed it for up to 12 steps, towards 0.12 eV/Å. Atoms tagged 0 stayed where the potentials put them, and those tagged 2 moved as one body. The undoped stacks' and crystalline oxides' values were calculated beforehand in the DFT code, with the same PAW files. A threshold shift is the vacuum step of a blank, which is the same stack with a layer of HfO₂, less this stack's. In trials with P alone, at eight cations a cell, no chain of bonds joined the silica to the hafnia in 3 of 16 cells. The shift of such a cell is that of two separate faces with the oxide between them, and not of a bonded gate stack. The blank's layer has as many cations as this one. What HSE06 adds to the blank is taken from a blank with eight. No cell was tested for whether bonds still join the silica to the hafnia.", "check_against_measurements": "At this dose the method failed its check. With La, Al and Y, mean shifts from the blank were 0.165 V off, where predicting no shift gives 0.166, though the three came out in the measured order. From the stack with no layer, which wasn't the check's zero, they were 0.05 V off. The measured values were interpolated or scaled from other doses, and the other elements and quantities are unchecked at this one. No measured shift was compared for P.", "limits": "There is no silicon channel, gate metal or fixed charge, and the layer was put at the interface by hand. The potentials have no explicit long-range electrostatics. PET-MAD's energies favour large dipoles more than r²SCAN's do, so it probably exaggerates differences between layers. The slab's free faces can set its gap. The melt's height is fixed by an assumed volume for each oxide, which the added thickness mostly repeats.", "note": "This is one small glass. Its step scatters from glass to glass by 0.6 to 1.2 V, depending on the layer, so only the mean of many is a prediction. A state's shares are as the DFT code divides it among the atoms, and another division would give other shares.", "zero_of_the_shifts": "The blank only adds HfO₂ to HfO₂, which should shift nothing, yet its vacuum step lies 0.21 ± 0.05 V from that of the stack with no layer, for an unknown cause. So the zero of these shifts is unsure by about that much, and those from the blank were mostly more negative than the measured ones.", "threshold_shift_of_all_cells_V": {"mean": -0.43, "standard_error": 0.091, "cells": 123, "mean_from_the_stack_with_no_layer": -0.207}, "r2SCAN": {"vacuum_step_hafnia_less_silica_eV": -1.157, "slab_gap_eV": 4.291, "highest_filled_state_shares": {"O": 0.95, "Si": 0.0, "Hf": 0.05, "P": 0.0}, "lowest_empty_state_shares": {"O": 0.39, "Si": 0.0, "Hf": 0.6, "P": 0.01}, "threshold_shift_V": -0.51, "largest_force_left_eV_per_angstrom": 0.053, "dopants": {"P": {"effective_coordination_number": 3.97, "oxygen_bond_angstrom": 1.541, "share_of_its_oxygens_on_Si": 0.0, "share_of_its_oxygens_on_Hf": 1.0}}, "Si_O_Si_bridges": 47, "oxygens_on_one_Si": 2, "O_O_bonds": 0}, "structure_from_the_learned_potentials": {"cell_angstrom": [10.5, 10.5, 29.0], "elements": "O O O Si O O Si O O Si Si Si O O Si Si O Si O Si O Si Si Si O O Si O Si O O O Si Si O O Si O O Si O O Si O O O O O O O O O O Si O Si Si O O Si O O O O O O O O Si O O O O O O O Hf Hf Hf Hf Hf Hf O Hf O Hf O O O O Hf O Hf O O O Hf O O Hf O O O O O O Hf Hf O O O O Hf Hf O O O O O O O O O O Hf O O O O O Hf Hf Hf Hf O Hf O Hf O O O O O Hf O P O O O O O O P P O O P O", "tags": "10010000100000111011110111110010001010000100001011110011000110000111010121122221211111121222112222112211111121212121211121222121221122221212122111111111111111", "positions_angstrom": [[1.412, 10.258, 13.026], [1.394, 6.51, 7.724], [8.62, 4.161, 5.466], [0.382, 6.567, 11.306], [8.257, 10.079, 9.006], [5.277, 7.773, 5.938], [3.845, 8.242, 6.506], [9.301, 0.424, 6.905], [5.041, 8.371, 10.436], [4.896, 7.31, 9.217], [1.675, 0.043, 9.092], [8.517, 4.153, 8.594], [9.757, 8.275, 7.638], [2.667, 0.768, 8.055], [8.384, 9.973, 10.682], [6.991, 2.249, 11.35], [5.646, 2.374, 12.266], [6.628, 7.547, 6.792], [4.247, 5.968, 9.902], [2.667, 0.199, 12.124], [4.033, 2.226, 10.202], [7.391, 7.561, 12.545], [4.367, 3.67, 6.509], [4.627, 8.311, 12.018], [9.87, 10.104, 11.377], [9.838, 5.462, 11.902], [8.355, 4.935, 11.502], [0.384, 7.863, 12.286], [2.022, 5.938, 6.341], [6.277, 7.185, 8.359], [7.919, 8.528, 11.322], [3.202, 4.806, 6.375], [3.911, 0.792, 7.044], [8.727, 9.536, 7.556], [6.534, 2.602, 9.821], [3.847, 7.892, 8.11], [0.067, 9.413, 12.699], [3.892, 2.138, 6.086], [4.679, 3.568, 8.098], [0.535, 7.675, 8.444], [0.061, 2.708, 6.635], [8.035, 3.382, 11.908], [7.195, 4.681, 6.137], [7.486, 8.92, 6.724], [1.434, 8.998, 8.688], [0.747, 5.16, 5.624], [8.217, 7.474, 13.934], [3.81, 9.864, 6.263], [10.46, 7.095, 9.84], [7.548, 0.729, 11.314], [5.945, 8.156, 12.911], [3.082, 1.724, 12.534], [7.202, 4.192, 7.674], [10.064, 4.243, 6.286], [7.27, 6.011, 12.042], [3.402, 5.723, 11.29], [5.148, 2.332, 9.027], [7.341, 6.294, 6.075], [0.371, 0.977, 8.891], [4.133, 2.689, 11.753], [2.243, 0.087, 10.582], [2.702, 7.331, 5.752], [9.688, 4.899, 7.737], [8.979, 2.593, 8.711], [5.714, 4.137, 5.659], [1.796, 5.795, 11.134], [3.78, 4.266, 11.906], [8.259, 4.983, 9.909], [9.943, 1.676, 7.759], [3.751, 6.966, 12.272], [5.21, 1.019, 8.04], [3.882, 9.677, 12.422], [9.974, 0.878, 23.534], [2.231, 6.5, 16.441], [3.198, 0.186, 16.436], [1.224, 3.271, 21.518], [2.977, 4.688, 21.999], [1.224, 2.025, 23.106], [8.23, 7.27, 23.109], [9.956, 5.375, 18.029], [6.476, 4.689, 21.998], [8.132, 3.219, 19.438], [0.355, 1.641, 16.185], [8.159, 8.586, 19.35], [1.502, 7.837, 14.683], [2.704, 8.691, 16.269], [6.527, 9.821, 19.776], [8.236, 8.519, 21.526], [6.462, 4.452, 19.867], [1.226, 5.798, 21.718], [9.977, 9.934, 22.012], [1.228, 8.52, 21.525], [1.367, 3.458, 15.909], [8.58, 6.86, 18.367], [9.98, 8.566, 23.488], [2.976, 8.568, 23.482], [8.226, 2.023, 23.104], [2.974, 3.321, 23.474], [3.085, 7.196, 19.931], [6.581, 5.886, 18.106], [9.975, 3.319, 23.479], [4.725, 0.55, 21.715], [9.985, 9.34, 19.861], [5.594, 9.415, 17.422], [2.994, 9.765, 19.833], [10.176, 6.753, 16.024], [4.638, 8.6, 19.409], [2.822, 5.898, 18.45], [4.727, 5.802, 21.711], [3.799, 1.967, 18.167], [6.473, 3.319, 23.47], [1.405, 4.389, 17.574], [2.974, 9.936, 22.008], [6.936, 0.569, 17.459], [2.98, 6.125, 23.527], [6.272, 7.293, 19.421], [8.228, 0.546, 21.72], [9.753, 4.47, 19.773], [9.756, 9.557, 14.125], [3.115, 4.416, 19.844], [2.975, 0.88, 23.53], [7.972, 4.464, 17.838], [1.223, 0.548, 21.721], [4.723, 3.276, 21.515], [6.475, 9.937, 22.007], [6.562, 2.001, 18.841], [6.477, 6.126, 23.526], [0.854, 6.624, 18.813], [8.231, 3.271, 21.517], [8.228, 5.799, 21.715], [8.827, 8.523, 15.457], [4.718, 3.366, 19.342], [4.724, 2.026, 23.1], [4.729, 7.272, 23.105], [9.976, 6.124, 23.531], [9.977, 4.686, 22.003], [8.343, 9.531, 17.522], [1.227, 7.271, 23.11], [4.759, 4.923, 17.946], [6.478, 8.568, 23.479], [3.786, 7.751, 17.723], [4.727, 8.524, 21.523], [6.473, 0.879, 23.528], [1.344, 8.545, 19.411], [9.337, 2.015, 18.242], [9.508, 2.186, 16.71], [1.137, 5.154, 14.698], [6.936, 9.411, 15.398], [9.756, 3.704, 16.34], [1.238, 9.047, 17.488], [3.184, 2.597, 15.841], [8.247, 1.555, 16.123], [3.906, 1.506, 16.69], [5.831, 8.576, 16.099], [6.474, 7.212, 16.468], [5.396, 1.405, 16.339], [1.099, 6.537, 15.383], [4.576, 8.476, 15.279]]}, "structure_after_r2SCAN": {"cell_angstrom": [10.5, 10.5, 29.0], "elements": "O O O Si O O Si O O Si Si Si O O Si Si O Si O Si O Si Si Si O O Si O Si O O O Si Si O O Si O O Si O O Si O O O O O O O O O O Si O Si Si O O Si O O O O O O O O Si O O O O O O O Hf Hf Hf Hf Hf Hf O Hf O Hf O O O O Hf O Hf O O O Hf O O Hf O O O O O O Hf Hf O O O O Hf Hf O O O O O O O O O O Hf O O O O O Hf Hf Hf Hf O Hf O Hf O O O O O Hf O P O O O O O O P P O O P O", "tags": "10010000100000111011110111110010001010000100001011110011000110000111010121122221211111121222112222112211111121212121211121222121221122221212122111111111111111", "positions_angstrom": [[1.418, 10.349, 12.956], [1.394, 6.51, 7.724], [8.62, 4.161, 5.466], [0.396, 6.571, 11.284], [8.257, 10.079, 9.006], [5.277, 7.773, 5.938], [3.845, 8.242, 6.506], [9.301, 0.424, 6.905], [5.036, 8.392, 10.411], [4.896, 7.31, 9.217], [1.675, 0.043, 9.092], [8.517, 4.153, 8.594], [9.757, 8.275, 7.638], [2.667, 0.768, 8.055], [8.396, 9.971, 10.675], [7.013, 2.246, 11.338], [5.676, 2.403, 12.258], [6.628, 7.547, 6.792], [4.27, 5.967, 9.907], [2.701, 0.238, 12.089], [4.042, 2.255, 10.205], [7.439, 7.568, 12.525], [4.367, 3.67, 6.509], [4.652, 8.332, 11.995], [9.88, 10.115, 11.36], [9.871, 5.447, 11.877], [8.38, 4.931, 11.494], [0.385, 7.88, 12.238], [2.022, 5.938, 6.341], [6.277, 7.185, 8.359], [7.952, 8.51, 11.278], [3.202, 4.806, 6.375], [3.911, 0.792, 7.044], [8.727, 9.536, 7.556], [6.542, 2.596, 9.811], [3.847, 7.892, 8.11], [0.104, 9.438, 12.677], [3.892, 2.138, 6.086], [4.679, 3.568, 8.098], [0.535, 7.675, 8.444], [0.061, 2.708, 6.635], [8.072, 3.373, 11.882], [7.195, 4.681, 6.137], [7.486, 8.92, 6.724], [1.434, 8.998, 8.688], [0.747, 5.16, 5.624], [8.259, 7.531, 13.908], [3.81, 9.864, 6.263], [10.453, 7.075, 9.82], [7.55, 0.72, 11.31], [5.988, 8.167, 12.852], [3.119, 1.75, 12.529], [7.202, 4.192, 7.674], [10.064, 4.243, 6.286], [7.309, 6.008, 12.051], [3.423, 5.741, 11.294], [5.148, 2.332, 9.027], [7.341, 6.294, 6.075], [0.371, 0.977, 8.891], [4.165, 2.718, 11.753], [2.288, 0.104, 10.552], [2.702, 7.331, 5.752], [9.688, 4.899, 7.737], [8.979, 2.593, 8.711], [5.714, 4.137, 5.659], [1.825, 5.832, 11.107], [3.789, 4.287, 11.924], [8.256, 4.989, 9.902], [9.943, 1.676, 7.759], [3.788, 6.982, 12.272], [5.21, 1.019, 8.04], [3.903, 9.701, 12.382], [10.187, 1.212, 23.121], [2.552, 6.804, 16.023], [3.335, 0.583, 16.04], [1.438, 3.605, 21.105], [3.19, 5.023, 21.587], [1.438, 2.36, 22.693], [8.443, 7.605, 22.696], [10.189, 5.743, 17.555], [6.69, 5.024, 21.586], [8.349, 3.605, 19.014], [0.544, 2.019, 15.72], [8.342, 8.952, 18.946], [1.805, 8.151, 14.301], [2.861, 9.078, 15.894], [6.728, 10.133, 19.435], [8.449, 8.854, 21.114], [6.675, 4.81, 19.44], [1.439, 6.133, 21.306], [10.19, 10.269, 21.599], [1.441, 8.854, 21.113], [1.569, 3.82, 15.448], [8.822, 7.377, 17.595], [10.194, 8.901, 23.076], [3.189, 8.903, 23.069], [8.439, 2.358, 22.691], [3.187, 3.655, 23.062], [3.309, 7.527, 19.543], [6.756, 6.24, 17.657], [10.188, 3.654, 23.067], [4.938, 0.884, 21.302], [10.188, 9.659, 19.455], [5.757, 9.853, 17.079], [3.216, 10.112, 19.42], [10.521, 6.976, 15.637], [4.849, 8.961, 19.019], [3.032, 6.251, 18.054], [4.941, 6.137, 21.298], [4.023, 2.354, 17.721], [6.687, 3.654, 23.057], [1.594, 4.737, 17.124], [3.187, 10.271, 21.595], [7.142, 1.006, 16.93], [3.194, 6.46, 23.115], [6.554, 7.629, 18.994], [8.441, 0.881, 21.307], [9.939, 4.876, 19.338], [9.858, 9.557, 14.119], [3.326, 4.749, 19.422], [3.189, 1.214, 23.118], [8.197, 4.883, 17.425], [1.437, 0.882, 21.308], [4.936, 3.611, 21.103], [6.688, 10.272, 21.595], [6.78, 2.382, 18.363], [6.691, 6.461, 23.114], [1.068, 6.972, 18.397], [8.445, 3.605, 21.105], [8.442, 6.134, 21.303], [8.879, 8.567, 15.465], [4.932, 3.718, 18.928], [4.937, 2.36, 22.687], [4.942, 7.607, 22.693], [10.19, 6.459, 23.119], [10.19, 5.02, 21.591], [8.499, 9.977, 17.187], [1.441, 7.606, 22.697], [4.966, 5.285, 17.528], [6.692, 8.903, 23.067], [3.952, 8.15, 17.351], [4.94, 8.859, 21.111], [6.686, 1.214, 23.115], [1.556, 8.888, 19.006], [9.526, 2.423, 17.764], [9.704, 2.583, 16.232], [1.466, 5.491, 14.222], [7.122, 9.818, 15.075], [9.949, 4.096, 15.869], [1.379, 9.385, 17.093], [3.378, 2.985, 15.407], [8.444, 1.979, 15.622], [4.084, 1.884, 16.247], [5.974, 9.037, 15.742], [6.594, 7.652, 16.102], [5.557, 1.77, 15.843], [1.426, 6.839, 14.969], [4.722, 8.956, 14.935]]}, "run_times": ["melt and quench of 2 cells with the learned potential PET-MAD, 64 runs (158 atoms): 2,179 to 6,415 s each on 4 vCPUs (AMD EPYC, Intel Xeon).", "r²SCAN relaxation, 128 runs (158 atoms): 103 to 735 s each on 16 vCPUs (AMD EPYC, Intel Xeon).", "HSE06 single point, 4 runs (158 atoms): 361 to 470 s each on 16 vCPUs (AMD EPYC)."]}